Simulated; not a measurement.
{"formula": "Ca2Al2Se5", "space_group": "P-3m1", "property": "lattice thermal conductivity", "of": {"temperature_K": 600}, "method": {"name": "the phonons' Boltzmann equation with three-phonon, four-phonon and isotope scattering, and wave-like tunnelling between branches, on forces from r²SCAN+rVV10", "program": "The DFT code, phono3py 4.13 and FourPhonon 1.3, with our own scripts for the force constants", "known_error": "In our test of r²SCAN+rVV10 near 300 K on 14 crystals of layers or chains, and none of molecules, it was typically a factor of 1.4 from the measured value, and mostly too high."}, "notes": ["The crystal is taken as perfectly ordered, and any mixing of its elements on one kind of site, as in a solid solution, would usually lower the conductivity, and greatly if their masses differ widely.", "The conductivity is a mean over directions, for the perfect lattice as it is at 0 K, whether or not that survives to this temperature.", "The force constants were fitted to the forces in 100 randomly displaced supercells, with Born charges found by perturbation theory with r²SCAN.", "Across weak bonds the value is the least sure: in three layered crystals, other random supercells moved it by 11 to 24%, and the ratio of the best direction to the worst by up to 37%.", "The strongest bonds set the cubic forces' share, which says little of a loosely held atom.", "The carriers' medians are weighted by the heat that each mode carries, and that of the free path needn't be the product of the other two. These medians follow whichever modes still carry the heat, so more scattering can raise them.", "The carriers' speed along a direction is only its part that way, and the figures that name no direction are of the mean.", "Branches are counted from the lowest at each wavevector.", "The phonons' mesh has 867 wavevectors, and a listed mode's share of the heat is that of all its equivalent wavevectors together. The modes nearest Γ also stand for the longer waves that the mesh misses, so their shares, and those of the lowest frequencies, depend on the mesh. The four-phonon rates are sampled at random, so the lifetime and share of a mode that is scattered mostly that way can be far off.", "Tunnelling between branches is in the conductivity, and is left out of the shares of the heat and of the medians.", "An element's sites are numbered in the order in which the structure lists them.", "Wavevectors q are in the reciprocal axes of the conventional cell.", "The remaining notes are on the crystal's structure and ground state.", "The gap in r²SCAN+rVV10 is typically 20 to 30% too narrow, by our tests."], "values": {"conductivity_W_per_m_K": 3.7, "conductivity_by_axis_W_per_m_K": {"a": 5.2, "b": 5.2, "c": 0.66}, "isotopically_pure_conductivity_W_per_m_K": 3.8, "conductivity_in_100_nm_grains_W_per_m_K": 2.8, "conductivity_by_axis_within_one_100_nm_grain_W_per_m_K": {"a": 4.0, "b": 4.0, "c": 0.43}, "frequency_below_which_heat_is_carried_in_100_nm_grains_cm-1": {"50%": 70, "90%": 124}, "percent_of_heat_by_the_lowest_three_branches_in_100_nm_grains": 46, "lattice_thermal_diffusivity_mm2_per_s": 2.3, "isochoric_heat_capacity_MJ_per_m3_K": 1.58, "heat_carriers": {"median_free_path_nm": 17, "median_speed_km_per_s": 2.1, "median_lifetime_ps": 7.7, "percent_of_heat_capacity_that_carries_half_the_heat": 3.1}, "heat_carriers_along_the_best_direction": {"median_speed_km_per_s": 1.7, "median_lifetime_ps": 7.4, "percent_of_heat_capacity_that_carries_half_the_heat": 2.2}, "heat_carriers_along_the_worst_direction": {"median_speed_km_per_s": 1.4, "median_lifetime_ps": 32, "percent_of_heat_capacity_that_carries_half_the_heat": 0.08}, "frequency_below_which_heat_is_carried_cm-1": {"50%": 60, "90%": 116}, "percent_of_heat_by_frequency_cm-1": {"0 to 20": 10, "20 to 40": 22, "40 to 60": 18, "60 to 80": 17, "80 to 100": 13, "100 to 120": 12, "120 to 140": 4, "over 140": 5}, "percent_of_heat_by_branch": {"1": 17, "2": 19, "3": 20, "4": 5, "5": 4, "6": 5, "7 to 27": 30}, "modes_that_carry_the_most_heat": [{"branch": 3, "at": "q = (1/17, 0, 0)", "equivalent_wavevectors": 6, "frequency_cm-1": 26, "speed_km_per_s": 4.4, "lifetime_ps": 52, "percent_of_heat": 5.8}, {"branch": 1, "at": "q = (1/17, 0, 0)", "equivalent_wavevectors": 6, "frequency_cm-1": 12, "speed_km_per_s": 2.2, "lifetime_ps": 73, "percent_of_heat": 2.2}, {"branch": 2, "at": "q = (1/17, 0, 0)", "equivalent_wavevectors": 6, "frequency_cm-1": 14, "speed_km_per_s": 2.4, "lifetime_ps": 67, "percent_of_heat": 2.2}, {"branch": 3, "at": "q = (1/17, 0, 1/3)", "equivalent_wavevectors": 6, "frequency_cm-1": 28, "speed_km_per_s": 3.1, "lifetime_ps": 32, "percent_of_heat": 2.0}, {"branch": 3, "at": "q = (0, 1/17, 1/3)", "equivalent_wavevectors": 6, "frequency_cm-1": 29, "speed_km_per_s": 3.1, "lifetime_ps": 28, "percent_of_heat": 1.8}, {"branch": 3, "at": "q = (1/17, 1/17, 1/3)", "equivalent_wavevectors": 12, "frequency_cm-1": 40, "speed_km_per_s": 2.6, "lifetime_ps": 24, "percent_of_heat": 1.3}, {"branch": 1, "at": "q = (0, 1/17, 1/3)", "equivalent_wavevectors": 6, "frequency_cm-1": 18, "speed_km_per_s": 2.0, "lifetime_ps": 49, "percent_of_heat": 1.3}, {"branch": 2, "at": "q = (1/17, 1/17, 1/3)", "equivalent_wavevectors": 12, "frequency_cm-1": 28, "speed_km_per_s": 2.4, "lifetime_ps": 22, "percent_of_heat": 1.2}], "heat_capacity_weighted_anharmonic_linewidth_percent_of_frequency": 2.5, "cubic_forces_at_classical_thermal_displacements_percent_of_harmonic": 27, "four_phonon_percent_of_heat_carrying_phonons_scattering": 15, "tunnelling_percent_of_conductivity": 4}, "structure": {"cell": {"a": 4.006, "c": 16.669}, "sites": [["Ca", "2d", "1/3", "2/3", 0.1056], ["Al", "2d", "1/3", "2/3", 0.6582], ["Se", "1a", 0, 0, 0], ["Se", "2d", "1/3", "2/3", 0.4013], ["Se", "2d", "1/3", "2/3", 0.7949]], "relaxed_in": "r²SCAN+rVV10", "starting_structure": "a guess, made by putting other elements into another crystal's structure, and relaxing or resizing it with learned potentials"}, "ground_state": {"method": "r²SCAN+rVV10", "program": "dft", "energy_above_hull_meV_per_atom": 85, "magnetic_order": "none"}, "notes_on_the_results": {"notes": ["The conductivity would be 20% higher without four-phonon scattering, and 7% lower in the relaxation-time approximation.", "Our own correction for the longest sound waves, which phono3py's mesh samples poorly, gives 8% of the conductivity.", "The grains' walls are taken to scatter every phonon. The conductivity in grains includes 0.15 W/(m K) of tunnelling, which was calculated again with the walls' scattering added to the modes' widths. The values by axis within one grain include tunnelling.", "Tunnelling isn't calculated again for the mean values without four-phonon scattering and with one isotope of each element, but is held at 0.15 W/(m K).", "By the fitted force constants, the lowest optical mode at Γ is 39 cm⁻¹, moving the atoms mostly perpendicular to c, with 75% of its kinetic energy on Se (69% on Se2) and 24% on Al; and the lowest mode of the waves that double the cell, at A, is 15 cm⁻¹, moving the atoms mostly perpendicular to c, with 74% of its kinetic energy on Se (36% on Se3 and 20% on Se2) and 19% on Ca. Under 40 cm⁻¹ the fit can be off by tens of cm⁻¹, and can hide a weak instability. A mode can be low because its atoms are heavy, so these shares needn't show which atom is held most loosely.", "A separate calculation of its harmonic spectrum, by frozen waves, found no imaginary mode at its own wavevectors."]}, "run_times": {"this_property": ["Drawing of randomly displaced supercells: 1 s on 4 vCPUs (AMD EPYC).", "r²SCAN+rVV10 single point, 84 runs: from 6 s (36 atoms, 6 k-points) to 30 s (45 atoms, 24 k-points) on 16 vCPUs (AMD EPYC), summing to 14 min.", "r²SCAN+rVV10 single point, 20 runs: from 14 s (27 atoms, 8 k-points) to 27 s (27 atoms, 9 k-points) on 4 vCPUs (AMD EPYC), summing to 6.4 min.", "r²SCAN DFPT permittivity and Born charges with their ground state (9 atoms, 144 k-points, further k-points of its own for the field's response): 24 s on 16 vCPUs (AMD EPYC).", "phono3py and FourPhonon, phonon Boltzmann transport with three-phonon scattering and randomly sampled four-phonon processes, after a fit of force constants to given forces (9 atoms, 867 three-phonon q-points): 6.5 min on 16 vCPUs (AMD EPYC).", "Together these used 6.0 vCPU-hours."]}}